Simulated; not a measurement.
{"material": "amorphous Al₀.₈Y₀.₂O₁.₅ on GaSb", "family": "amorphous insulators on silicon, germanium and other cubic channels", "design": {"channel": "GaSb", "host": "Al", "guest": "Y", "share": 0.2, "nitrogen": 0}, "what": "one periodic stack of amorphous Al₀.₈Y₀.₂O₁.₅ and GaSb(001), with two interfaces", "formula": "Al56Ga48Y14O117Sb40", "method": "A stack is periodic, with two abrupt interfaces on GaSb(001), and has no native oxide, interlayer, hydrogen or fixed charge. Both of the channel's faces end in Ga. The insulator has just enough extra anions to take the electrons of the faces' cut bonds. The insulator was melted and quenched between the faces by the learned potential PET-MAD, with every mass set to 25 u, under restraints that keep the channel whole, its back bonds free of anions, the anions apart and the film unpolarised. Then r²SCAN relaxed it for up to about eight steps at one k-point, with the channel's inner planes held, and lined up the two sides by the potentials at their atoms. The insulator's edges are medians over 6 cells of the glass alone, which PET-MAD quenched and r²SCAN relaxed. They are from PBE0 with 1/ε∞ of exact exchange, in one snapshot of PET-MAD's zero-point and 300 K vibrations. The channel's edges are HSE06's at r²SCAN's lattice, with the valence edge raised as spin–orbit coupling raises r²SCAN's. The code is our DFT code, but for the channel's lattice and spin–orbit shift and the glass's ε∞, which are VASP's.", "check_against_measurements": {"summary": "This method failed its check, against internal photoemission from one group on 12 channels and photoemission from seven groups on silicon. Between channels, a change in the insulator's conduction edge over the channel's valence edge was 0.68 eV off (root mean square), where 0.5 was allowed and predicting no change gives 0.70. A change of insulator was 0.69 eV off for electrons, against 0.64, and 0.87 for holes, against 0.92. Without silica, both were about twice as far off as predicting no change. Against internal photoemission, the conduction edges of insulators other than silica lay 0.5 eV too low on silicon, on average, and 0.5 eV too high on germanium. Barriers for holes were 0.7 eV too high on average, and Al₂O₃'s and HfO₂'s on silicon 0.9 to 2.3 eV too high. Nine of the alloy channels weren't compared, SiGe among them. The channel's gap, which the barrier for electrons subtracts, is unchecked, as are the density, the permittivity and the bonds.", "properties": {}}, "caveats": ["The potential feels no long-range field, and it sets where the ions near the interface end up, and so the interface's dipole. Melting eight pairs again in r²SCAN moved their mean barriers by up to 0.7 eV, and the standard errors leave that out.", "A stack has a gap if r²SCAN gives it over 0.3 eV at its one k-point. The others are averaged in, and the mean is unsound if they are the majority.", "By our own rule, a cell is partly crystallised if its cations' strongest Bragg peak is over half a perfect crystal's. Glassy ones have 0.15 to 0.4 of it, and some lie between.", "The hybrid's gaps of these glasses can miss those of real films by about 2 eV either way. Silica's is 9.9 eV against a measured 8.9 (Afanas'ev and Stesmans, 2000)."], "against_photoemission": "This very pair wasn't compared. In the check's Al₂O₃ on GaSb, the insulator's conduction edge over the channel's valence edge is within 0.1 eV of one group's measured value, and the barrier for holes is 1.14 eV above what follows from that group's gap of the insulator. This design may miss by another amount.", "this_stack": {"electron_barrier_ev": 2.804, "hole_barrier_ev": 3.571, "r2scan_gap_at_one_k_point_ev": 1.07}, "mean_of_all_stacks": {"electron_barrier_ev": 2.418, "hole_barrier_ev": 3.958, "percent_with_a_gap": 100.0}, "partly_crystallised": false, "strongest_bragg_peak_of_the_cations": 0.201, "mean_atom_of_the_channel_faces": {"bonds_to_insulator_anions": 2.062, "bonds_to_insulator_cations": 0.5, "bonds_along_the_face": 0.0, "share_with_under_four_bonds": 0.062}, "largest_force_left_ev_angstrom": 0.257, "quench_ps": 13.8, "structure_from_learned_potential": {"lattice_angstrom": [[12.272, 0.0, 0.0], [0.0, 12.272, 0.0], [0.0, 0.0, 33.544]], "sites_fractional": [["Ga", 0.0207, 0.0423, 0.4578], ["Ga", 0.233, 0.2351, 0.459], ["Ga", 0.0154, 0.4944, 0.4653], ["Ga", 0.2067, 0.7003, 0.4607], ["Ga", 0.5349, 0.0488, 0.4666], ["Ga", 0.7381, 0.2434, 0.4457], ["Ga", 0.5383, 0.5343, 0.4466], ["Ga", 0.7278, 0.7331, 0.4432], ["Sb", 0.1273, 0.376, 0.4127], ["Sb", 0.379, 0.1256, 0.4163], ["Sb", 0.1205, 0.8723, 0.4195], ["Sb", 0.3685, 0.6268, 0.4122], ["Sb", 0.6316, 0.3855, 0.4038], ["Sb", 0.8806, 0.1271, 0.407], ["Sb", 0.6201, 0.8953, 0.4145], ["Sb", 0.8847, 0.6148, 0.414], ["Ga", 0.0038, 0.2557, 0.3646], ["Ga", 0.2508, 0.9964, 0.3703], ["Ga", 0.0028, 0.7526, 0.3683], ["Ga", 0.2507, 0.4991, 0.3654], ["Ga", 0.497, 0.2488, 0.3666], ["Ga", 0.7512, 0.0011, 0.3647], ["Ga", 0.4984, 0.7562, 0.3676], ["Ga", 0.7592, 0.5082, 0.3628], ["Sb", 0.125, 0.125, 0.3201], ["Sb", 0.375, 0.375, 0.3201], ["Sb", 0.125, 0.625, 0.3201], ["Sb", 0.375, 0.875, 0.3201], ["Sb", 0.625, 0.125, 0.3201], ["Sb", 0.875, 0.375, 0.3201], ["Sb", 0.625, 0.625, 0.3201], ["Sb", 0.875, 0.875, 0.3201], ["Ga", 0.0, 0.0, 0.2744], ["Ga", 0.25, 0.25, 0.2744], ["Ga", 0.0, 0.5, 0.2744], ["Ga", 0.25, 0.75, 0.2744], ["Ga", 0.5, 0.0, 0.2744], ["Ga", 0.75, 0.25, 0.2744], ["Ga", 0.5, 0.5, 0.2744], ["Ga", 0.75, 0.75, 0.2744], ["Sb", 0.125, 0.375, 0.2287], ["Sb", 0.375, 0.125, 0.2287], ["Sb", 0.125, 0.875, 0.2287], ["Sb", 0.375, 0.625, 0.2287], ["Sb", 0.625, 0.375, 0.2287], ["Sb", 0.875, 0.125, 0.2287], ["Sb", 0.625, 0.875, 0.2287], ["Sb", 0.875, 0.625, 0.2287], ["Ga", 0.0, 0.25, 0.1829], ["Ga", 0.25, 0.0, 0.1829], ["Ga", 0.0, 0.75, 0.1829], ["Ga", 0.25, 0.5, 0.1829], ["Ga", 0.5, 0.25, 0.1829], ["Ga", 0.75, 0.0, 0.1829], ["Ga", 0.5, 0.75, 0.1829], ["Ga", 0.75, 0.5, 0.1829], ["Sb", 0.125, 0.125, 0.1372], ["Sb", 0.375, 0.375, 0.1372], ["Sb", 0.125, 0.625, 0.1372], ["Sb", 0.375, 0.875, 0.1372], ["Sb", 0.625, 0.125, 0.1372], ["Sb", 0.875, 0.375, 0.1372], ["Sb", 0.625, 0.625, 0.1372], ["Sb", 0.875, 0.875, 0.1372], ["Ga", 0.9954, 0.0068, 0.0908], ["Ga", 0.2493, 0.2533, 0.0894], ["Ga", 0.0024, 0.4928, 0.0903], ["Ga", 0.2558, 0.7479, 0.0935], ["Ga", 0.5109, 0.9945, 0.0934], ["Ga", 0.7435, 0.2607, 0.0859], ["Ga", 0.5013, 0.4991, 0.089], ["Ga", 0.7602, 0.7414, 0.0943], ["Sb", 0.1291, 0.3854, 0.0399], ["Sb", 0.3791, 0.1127, 0.0507], ["Sb", 0.1295, 0.8744, 0.0517], ["Sb", 0.3829, 0.6412, 0.0449], ["Sb", 0.6122, 0.3825, 0.0361], ["Sb", 0.882, 0.1276, 0.0378], ["Sb", 0.656, 0.8815, 0.0512], ["Sb", 0.8705, 0.6156, 0.0452], ["Ga", 0.043, 0.2185, 0.9942], ["Ga", 0.2379, 0.003, 0.0054], ["Ga", 0.0163, 0.7388, 0.0103], ["Ga", 0.228, 0.5529, 0.9998], ["Ga", 0.4504, 0.2416, 0.9944], ["Ga", 0.8087, 0.9559, 0.9965], ["Ga", 0.5309, 0.7669, 0.0063], ["Ga", 0.7047, 0.5595, 0.9938], ["Y", 0.1841, 0.8512, 0.5825], ["O", 0.9829, 0.683, 0.9209], ["O", 0.878, 0.9426, 0.8309], ["O", 0.3713, 0.6804, 0.6635], ["Al", 0.9077, 0.2563, 0.7731], ["Al", 0.0918, 0.4933, 0.6835], ["Al", 0.4969, 0.9395, 0.7232], ["O", 0.7215, 0.8465, 0.6853], ["O", 0.4321, 0.8913, 0.6832], ["O", 0.0818, 0.2103, 0.9372], ["O", 0.5898, 0.8338, 0.7472], ["O", 0.0076, 0.03, 0.7838], ["Al", 0.4269, 0.0066, 0.8119], ["O", 0.3624, 0.3403, 0.7637], ["O", 0.4899, 0.3562, 0.9543], ["Y", 0.9645, 0.7073, 0.6198], ["O", 0.5204, 0.9838, 0.9005], ["Al", 0.505, 0.4243, 0.5428], ["Al", 0.8416, 0.3594, 0.5256], ["Al", 0.5606, 0.5145, 0.7253], ["Al", 0.786, 0.2064, 0.8498], ["O", 0.5131, 0.4466, 0.6836], ["O", 0.5379, 0.6902, 0.864], ["Al", 0.7276, 0.978, 0.7096], ["O", 0.0919, 0.9489, 0.539], ["Al", 0.9356, 0.6606, 0.7196], ["Al", 0.6938, 0.8455, 0.6336], ["O", 0.9703, 0.1844, 0.7335], ["O", 0.3864, 0.8482, 0.5964], ["O", 0.6363, 0.4844, 0.8828], ["O", 0.8487, 0.8716, 0.5295], ["Y", 0.1667, 0.2437, 0.6343], ["Al", 0.6778, 0.7422, 0.7186], ["Al", 0.819, 0.8154, 0.8557], ["O", 0.8608, 0.3849, 0.7866], ["O", 0.5772, 0.5218, 0.5725], ["O", 0.1521, 0.483, 0.5482], ["Al", 0.7509, 0.4318, 0.9106], ["O", 0.5368, 0.2844, 0.5458], ["Al", 0.9751, 0.8321, 0.9328], ["O", 0.991, 0.7559, 0.6853], ["O", 0.7502, 0.6852, 0.8883], ["Al", 0.5097, 0.7989, 0.5784], ["Al", 0.62, 0.0202, 0.5705], ["O", 0.8145, 0.0699, 0.689], ["O", 0.5183, 0.0966, 0.5963], ["O", 0.9326, 0.0606, 0.5831], ["O", 0.6063, 0.6343, 0.7003], ["Al", 0.3507, 0.389, 0.9414], ["O", 0.7804, 0.2424, 0.6311], ["O", 0.9136, 0.7094, 0.8392], ["O", 0.9538, 0.5419, 0.6895], ["Al", 0.3572, 0.6159, 0.5451], ["O", 0.1936, 0.2378, 0.7455], ["O", 0.1588, 0.0761, 0.6018], ["O", 0.8805, 0.8744, 0.9], ["Al", 0.2921, 0.2122, 0.788], ["O", 0.9693, 0.4132, 0.5087], ["O", 0.5743, 0.9762, 0.8159], ["Y", 0.0885, 0.6772, 0.8231], ["O", 0.2931, 0.5103, 0.9548], ["O", 0.2583, 0.2957, 0.8297], ["Al", 0.3594, 0.8233, 0.6488], ["Al", 0.0217, 0.9693, 0.8331], ["O", 0.2648, 0.0129, 0.9517], ["O", 0.1452, 0.1174, 0.4708], ["O", 0.9526, 0.0747, 0.5046], ["O", 0.1894, 0.4809, 0.7246], ["O", 0.2553, 0.7126, 0.7901], ["O", 0.9763, 0.6443, 0.7707], ["O", 0.622, 0.8735, 0.557], ["Al", 0.4598, 0.2236, 0.5885], ["Al", 0.5568, 0.0025, 0.9506], ["O", 0.3826, 0.4886, 0.6259], ["Al", 0.0267, 0.4113, 0.5626], ["Y", 0.9768, 0.387, 0.8409], ["O", 0.7222, 0.0962, 0.8747], ["O", 0.7397, 0.5659, 0.8133], ["O", 0.3206, 0.3724, 0.8912], ["Al", 0.8354, 0.671, 0.7936], ["O", 0.7007, 0.8926, 0.877], ["Y", 0.2759, 0.65, 0.7242], ["O", 0.4811, 0.6924, 0.5419], ["Al", 0.6612, 0.8833, 0.7885], ["O", 0.7082, 0.321, 0.8349], ["O", 0.6121, 0.1787, 0.4648], ["O", 0.1198, 0.3013, 0.5741], ["O", 0.5071, 0.8722, 0.9662], ["O", 0.7862, 0.5322, 0.9473], ["O", 0.706, 0.9686, 0.9519], ["O", 0.4369, 0.5559, 0.7509], ["O", 0.0307, 0.879, 0.6183], ["Al", 0.9521, 0.1043, 0.6903], ["O", 0.2438, 0.2747, 0.5107], ["O", 0.3401, 0.5187, 0.8264], ["Al", 0.5967, 0.6171, 0.5219], ["Al", 0.9469, 0.9673, 0.5404], ["Al", 0.8633, 0.0258, 0.7885], ["O", 0.6792, 0.9833, 0.62], ["O", 0.2795, 0.1433, 0.8958], ["Al", 0.6399, 0.1931, 0.5204], ["Al", 0.5837, 0.368, 0.8556], ["O", 0.0008, 0.1616, 0.6459], ["O", 0.6233, 0.6549, 0.4696], ["Al", 0.6171, 0.0029, 0.8646], ["O", 0.7351, 0.7798, 0.8115], ["Al", 0.7263, 0.5405, 0.5762], ["O", 0.1143, 0.8632, 0.8293], ["O", 0.9203, 0.8457, 0.9811], ["Al", 0.6574, 0.6084, 0.8551], ["Al", 0.1401, 0.6224, 0.5371], ["O", 0.5627, 0.06, 0.5204], ["Al", 0.7955, 0.9935, 0.9088], ["O", 0.583, 0.7544, 0.6213], ["Al", 0.8411, 0.1771, 0.589], ["O", 0.3112, 0.266, 0.9663], ["Al", 0.5703, 0.2604, 0.9277], ["O", 0.1179, 0.4914, 0.8451], ["Al", 0.2587, 0.3527, 0.726], ["O", 0.0694, 0.7116, 0.5671], ["Y", 0.1144, 0.1348, 0.5395], ["Y", 0.6358, 0.1435, 0.6491], ["O", 0.2625, 0.6822, 0.5123], ["O", 0.5968, 0.037, 0.7069], ["O", 0.2171, 0.8434, 0.6473], ["Y", 0.5513, 0.5795, 0.6402], ["Al", 0.2478, 0.4296, 0.8499], ["O", 0.5074, 0.2757, 0.6344], ["O", 0.7196, 0.1334, 0.5611], ["O", 0.1683, 0.5951, 0.6597], ["Al", 0.1359, 0.7003, 0.9253], ["Al", 0.2886, 0.5952, 0.6321], ["O", 0.3992, 0.1469, 0.821], ["Al", 0.091, 0.1538, 0.7698], ["Al", 0.9892, 0.1446, 0.9038], ["Al", 0.3546, 0.2344, 0.8661], ["O", 0.0295, 0.2555, 0.8011], ["Y", 0.3585, 0.6954, 0.8424], ["O", 0.7026, 0.3031, 0.9198], ["Al", 0.226, 0.16, 0.9467], ["Al", 0.8645, 0.6085, 0.9078], ["O", 0.7612, 0.2683, 0.4993], ["O", 0.5426, 0.4321, 0.8128], ["O", 0.1644, 0.1342, 0.9994], ["O", 0.1816, 0.8132, 0.7239], ["Al", 0.0343, 0.0265, 0.624], ["O", 0.2737, 0.6521, 0.5848], ["O", 0.7568, 0.4624, 0.5362], ["O", 0.5407, 0.1451, 0.9591], ["O", 0.2156, 0.6853, 0.8819], ["O", 0.4049, 0.9682, 0.7623], ["O", 0.2098, 0.0833, 0.7895], ["O", 0.6652, 0.4421, 0.7463], ["O", 0.5058, 0.2641, 0.8793], ["O", 0.0453, 0.9921, 0.6833], ["O", 0.8699, 0.4789, 0.8838], ["Y", 0.8789, 0.4078, 0.6413], ["O", 0.619, 0.6759, 0.9733], ["Al", 0.2523, 0.3657, 0.552], ["O", 0.9039, 0.2975, 0.5676], ["O", 0.8028, 0.7847, 0.6066], ["O", 0.5382, 0.4953, 0.4992], ["Al", 0.7546, 0.8033, 0.557], ["Y", 0.2259, 0.9659, 0.8885], ["O", 0.912, 0.2369, 0.8731], ["Al", 0.7193, 0.4284, 0.7928], ["O", 0.9546, 0.5037, 0.5943], ["O", 0.8005, 0.6946, 0.7402], ["O", 0.1152, 0.8451, 0.9258], ["O", 0.3459, 0.908, 0.8384], ["Al", 0.419, 0.3735, 0.6551], ["Y", 0.2295, 0.9017, 0.777], ["O", 0.3662, 0.4681, 0.5426], ["O", 0.0897, 0.6154, 0.484], ["O", 0.7398, 0.5269, 0.6271], ["Y", 0.6035, 0.7818, 0.9163], ["Al", 0.1012, 0.8555, 0.6807], ["O", 0.2995, 0.3206, 0.677], ["O", 0.327, 0.2777, 0.5871], ["O", 0.8961, 0.0705, 0.9314], ["O", 0.8209, 0.1598, 0.7993], ["O", 0.7139, 0.6678, 0.5469], ["O", 0.7623, 0.9597, 0.761], ["O", 0.0646, 0.0491, 0.8735], ["Al", 0.4197, 0.4564, 0.7883], ["O", 0.061, 0.3749, 0.6576], ["O", 0.1317, 0.6631, 0.9777]]}, "structure_after_r2scan": {"lattice_angstrom": [[12.272, 0.0, 0.0], [0.0, 12.272, 0.0], [0.0, 0.0, 33.544]], "sites_fractional": [["Ga", 0.0148, 0.0356, 0.4546], ["Ga", 0.2263, 0.2268, 0.4573], ["Ga", 0.0067, 0.4883, 0.4673], ["Ga", 0.1939, 0.6926, 0.4627], ["Ga", 0.5276, 0.0386, 0.4638], ["Ga", 0.7313, 0.2379, 0.4462], ["Ga", 0.5275, 0.5265, 0.4454], ["Ga", 0.7205, 0.7249, 0.4439], ["Sb", 0.1221, 0.3738, 0.4139], ["Sb", 0.3743, 0.1217, 0.4153], ["Sb", 0.1154, 0.8649, 0.4199], ["Sb", 0.3598, 0.6254, 0.4132], ["Sb", 0.6285, 0.3815, 0.4037], ["Sb", 0.8759, 0.1272, 0.4063], ["Sb", 0.6192, 0.8893, 0.4138], ["Sb", 0.88, 0.6111, 0.4152], ["Ga", 0.0018, 0.2551, 0.3643], ["Ga", 0.2472, 0.9919, 0.37], ["Ga", 0.999, 0.7486, 0.3681], ["Ga", 0.247, 0.4959, 0.3657], ["Ga", 0.4942, 0.2454, 0.366], ["Ga", 0.7491, 0.9989, 0.3643], ["Ga", 0.4942, 0.7525, 0.3676], ["Ga", 0.7568, 0.5055, 0.363], ["Sb", 0.125, 0.125, 0.3201], ["Sb", 0.375, 0.375, 0.3201], ["Sb", 0.125, 0.625, 0.3201], ["Sb", 0.375, 0.875, 0.3201], ["Sb", 0.625, 0.125, 0.3201], ["Sb", 0.875, 0.375, 0.3201], ["Sb", 0.625, 0.625, 0.3201], ["Sb", 0.875, 0.875, 0.3201], ["Ga", 0.0, 0.0, 0.2744], ["Ga", 0.25, 0.25, 0.2744], ["Ga", 0.0, 0.5, 0.2744], ["Ga", 0.25, 0.75, 0.2744], ["Ga", 0.5, 0.0, 0.2744], ["Ga", 0.75, 0.25, 0.2744], ["Ga", 0.5, 0.5, 0.2744], ["Ga", 0.75, 0.75, 0.2744], ["Sb", 0.125, 0.375, 0.2287], ["Sb", 0.375, 0.125, 0.2287], ["Sb", 0.125, 0.875, 0.2287], ["Sb", 0.375, 0.625, 0.2287], ["Sb", 0.625, 0.375, 0.2287], ["Sb", 0.875, 0.125, 0.2287], ["Sb", 0.625, 0.875, 0.2287], ["Sb", 0.875, 0.625, 0.2287], ["Ga", 0.0, 0.25, 0.1829], ["Ga", 0.25, 0.0, 0.1829], ["Ga", 0.0, 0.75, 0.1829], ["Ga", 0.25, 0.5, 0.1829], ["Ga", 0.5, 0.25, 0.1829], ["Ga", 0.75, 0.0, 0.1829], ["Ga", 0.5, 0.75, 0.1829], ["Ga", 0.75, 0.5, 0.1829], ["Sb", 0.125, 0.125, 0.1372], ["Sb", 0.375, 0.375, 0.1372], ["Sb", 0.125, 0.625, 0.1372], ["Sb", 0.375, 0.875, 0.1372], ["Sb", 0.625, 0.125, 0.1372], ["Sb", 0.875, 0.375, 0.1372], ["Sb", 0.625, 0.625, 0.1372], ["Sb", 0.875, 0.875, 0.1372], ["Ga", 0.996, 0.0037, 0.0906], ["Ga", 0.2493, 0.252, 0.0894], ["Ga", 0.9999, 0.4929, 0.0893], ["Ga", 0.2577, 0.7452, 0.094], ["Ga", 0.5147, 0.9903, 0.0926], ["Ga", 0.7396, 0.2598, 0.0868], ["Ga", 0.5, 0.4979, 0.0898], ["Ga", 0.7577, 0.7442, 0.0925], ["Sb", 0.1275, 0.3806, 0.0394], ["Sb", 0.3749, 0.1052, 0.051], ["Sb", 0.1246, 0.8641, 0.0521], ["Sb", 0.3804, 0.6361, 0.0447], ["Sb", 0.6033, 0.3716, 0.0382], ["Sb", 0.8778, 0.1215, 0.0377], ["Sb", 0.6592, 0.8867, 0.048], ["Sb", 0.8643, 0.6103, 0.0441], ["Ga", 0.0412, 0.2103, 0.9964], ["Ga", 0.2334, 0.992, 0.0066], ["Ga", 0.0127, 0.7301, 0.009], ["Ga", 0.2283, 0.5445, 0.9987], ["Ga", 0.445, 0.2254, 0.9929], ["Ga", 0.8265, 0.9669, 0.9847], ["Ga", 0.5332, 0.7578, 0.0082], ["Ga", 0.6982, 0.5371, 0.9954], ["Y", 0.1737, 0.8447, 0.5829], ["O", 0.9792, 0.6619, 0.9167], ["O", 0.8618, 0.9163, 0.8321], ["O", 0.3615, 0.6609, 0.661], ["Al", 0.8963, 0.2313, 0.7745], ["Al", 0.0787, 0.4661, 0.6834], ["Al", 0.4855, 0.9194, 0.7216], ["O", 0.7067, 0.8254, 0.6842], ["O", 0.4261, 0.8748, 0.68], ["O", 0.0683, 0.1866, 0.9384], ["O", 0.5757, 0.8111, 0.7461], ["O", 0.9899, 0.0107, 0.7873], ["Al", 0.4081, 0.9809, 0.8099], ["O", 0.3491, 0.3151, 0.7633], ["O", 0.4865, 0.3341, 0.9523], ["Y", 0.9493, 0.6933, 0.6195], ["O", 0.5026, 0.9733, 0.8998], ["Al", 0.4935, 0.4121, 0.5413], ["Al", 0.8289, 0.3524, 0.526], ["Al", 0.5487, 0.4903, 0.7245], ["Al", 0.7678, 0.1894, 0.8532], ["O", 0.5003, 0.4263, 0.6823], ["O", 0.5235, 0.6664, 0.8635], ["Al", 0.7204, 0.9559, 0.7093], ["O", 0.0698, 0.9372, 0.541], ["Al", 0.9229, 0.6389, 0.7189], ["Al", 0.6797, 0.8313, 0.6325], ["O", 0.9574, 0.1596, 0.7351], ["O", 0.3719, 0.8289, 0.595], ["O", 0.6238, 0.4616, 0.8823], ["O", 0.8303, 0.8674, 0.5272], ["Y", 0.1571, 0.2242, 0.6329], ["Al", 0.6637, 0.7207, 0.717], ["Al", 0.7985, 0.7915, 0.8548], ["O", 0.8525, 0.3623, 0.7865], ["O", 0.565, 0.5077, 0.572], ["O", 0.141, 0.4705, 0.5486], ["Al", 0.7399, 0.4122, 0.9103], ["O", 0.5233, 0.2716, 0.5447], ["Al", 0.9688, 0.8102, 0.9293], ["O", 0.9779, 0.7338, 0.6845], ["O", 0.7346, 0.6597, 0.8863], ["Al", 0.4972, 0.7838, 0.5773], ["Al", 0.6021, 0.0071, 0.5685], ["O", 0.8212, 0.0304, 0.689], ["O", 0.4991, 0.0796, 0.5943], ["O", 0.9154, 0.0564, 0.5804], ["O", 0.5922, 0.6116, 0.7], ["Al", 0.347, 0.3717, 0.9401], ["O", 0.7662, 0.2209, 0.6325], ["O", 0.8964, 0.6744, 0.8418], ["O", 0.9428, 0.518, 0.6905], ["Al", 0.3469, 0.6025, 0.5438], ["O", 0.1813, 0.2097, 0.7456], ["O", 0.1505, 0.0624, 0.5963], ["O", 0.862, 0.8439, 0.8998], ["Al", 0.2775, 0.1873, 0.7883], ["O", 0.9581, 0.4028, 0.5099], ["O", 0.5561, 0.9493, 0.8149], ["Y", 0.0828, 0.6524, 0.8211], ["O", 0.2959, 0.4951, 0.955], ["O", 0.2458, 0.2736, 0.8296], ["Al", 0.3481, 0.8042, 0.6477], ["Al", 0.0067, 0.9437, 0.834], ["O", 0.2542, 0.9971, 0.9523], ["O", 0.1425, 0.1047, 0.4688], ["O", 0.9466, 0.0707, 0.5017], ["O", 0.1724, 0.4513, 0.7254], ["O", 0.2402, 0.6897, 0.7889], ["O", 0.9596, 0.6268, 0.7709], ["O", 0.6061, 0.8615, 0.5554], ["Al", 0.4454, 0.2087, 0.5868], ["Al", 0.5477, 0.9819, 0.9493], ["O", 0.3702, 0.4682, 0.6247], ["Al", 0.0157, 0.4015, 0.563], ["Y", 0.9679, 0.3582, 0.842], ["O", 0.7088, 0.0689, 0.8732], ["O", 0.7244, 0.5425, 0.8118], ["O", 0.3101, 0.354, 0.8905], ["Al", 0.8191, 0.6464, 0.7917], ["O", 0.6809, 0.8673, 0.8761], ["Y", 0.2652, 0.6198, 0.7231], ["O", 0.4702, 0.678, 0.5409], ["Al", 0.6463, 0.8608, 0.7874], ["O", 0.693, 0.2994, 0.8315], ["O", 0.6057, 0.1685, 0.4635], ["O", 0.104, 0.2866, 0.5729], ["O", 0.4999, 0.8504, 0.9645], ["O", 0.7667, 0.4889, 0.9517], ["O", 0.6959, 0.9496, 0.95], ["O", 0.4247, 0.5307, 0.7499], ["O", 0.0202, 0.876, 0.6255], ["Al", 0.9584, 0.0608, 0.696], ["O", 0.2314, 0.2637, 0.5097], ["O", 0.3211, 0.4981, 0.8238], ["Al", 0.5867, 0.6051, 0.5202], ["Al", 0.9287, 0.9639, 0.5364], ["Al", 0.8466, 0.0055, 0.7907], ["O", 0.6625, 0.9684, 0.6185], ["O", 0.2649, 0.1262, 0.8956], ["Al", 0.6264, 0.1815, 0.5187], ["Al", 0.5721, 0.3461, 0.8549], ["O", 0.0127, 0.1165, 0.6521], ["O", 0.6131, 0.6467, 0.4687], ["Al", 0.5981, 0.9795, 0.8634], ["O", 0.7242, 0.7569, 0.8095], ["Al", 0.7126, 0.5319, 0.5756], ["O", 0.094, 0.8354, 0.8256], ["O", 0.9252, 0.8379, 0.9783], ["Al", 0.6395, 0.5821, 0.8536], ["Al", 0.1344, 0.6133, 0.5411], ["O", 0.5492, 0.0486, 0.5181], ["Al", 0.7778, 0.9648, 0.9053], ["O", 0.5711, 0.7383, 0.6198], ["Al", 0.8194, 0.1676, 0.5875], ["O", 0.3049, 0.2496, 0.9649], ["Al", 0.562, 0.2348, 0.9251], ["O", 0.1036, 0.4679, 0.8459], ["Al", 0.2447, 0.3252, 0.726], ["O", 0.0596, 0.7051, 0.5695], ["Y", 0.1076, 0.1266, 0.5355], ["Y", 0.6177, 0.1242, 0.6484], ["O", 0.2527, 0.6764, 0.5136], ["O", 0.5894, 0.0161, 0.7063], ["O", 0.2067, 0.827, 0.647], ["Y", 0.5359, 0.5628, 0.6397], ["Al", 0.2351, 0.4083, 0.8494], ["O", 0.4937, 0.2563, 0.6333], ["O", 0.7021, 0.1206, 0.5602], ["O", 0.1621, 0.5653, 0.6609], ["Al", 0.1294, 0.6803, 0.9231], ["Al", 0.2766, 0.5743, 0.6309], ["O", 0.3844, 0.1213, 0.8205], ["Al", 0.0774, 0.1265, 0.7701], ["Al", 0.976, 0.1184, 0.9057], ["Al", 0.3429, 0.2137, 0.8653], ["O", 0.0193, 0.2305, 0.802], ["Y", 0.3472, 0.6762, 0.8407], ["O", 0.6925, 0.2753, 0.9099], ["Al", 0.2163, 0.1434, 0.947], ["Al", 0.8701, 0.6004, 0.8892], ["O", 0.75, 0.2582, 0.5006], ["O", 0.5243, 0.4139, 0.814], ["O", 0.1608, 0.1237, 0.0005], ["O", 0.176, 0.7733, 0.7211], ["Al", 0.0213, 0.0167, 0.6149], ["O", 0.2578, 0.6297, 0.5835], ["O", 0.7462, 0.4581, 0.535], ["O", 0.5354, 0.1251, 0.9591], ["O", 0.2076, 0.6608, 0.8799], ["O", 0.3882, 0.9434, 0.7598], ["O", 0.1955, 0.0577, 0.7911], ["O", 0.6509, 0.4153, 0.7459], ["O", 0.4921, 0.241, 0.8777], ["O", 0.0549, 0.9576, 0.7082], ["O", 0.8573, 0.4589, 0.8817], ["Y", 0.8642, 0.3929, 0.6397], ["O", 0.6151, 0.6583, 0.976], ["Al", 0.2403, 0.354, 0.551], ["O", 0.883, 0.2926, 0.5702], ["O", 0.791, 0.7765, 0.6048], ["O", 0.5293, 0.4832, 0.4979], ["Al", 0.7404, 0.7948, 0.5553], ["Y", 0.2196, 0.9499, 0.8885], ["O", 0.8979, 0.2106, 0.8759], ["Al", 0.711, 0.4037, 0.7914], ["O", 0.9471, 0.4953, 0.5954], ["O", 0.786, 0.671, 0.7383], ["O", 0.109, 0.8252, 0.9221], ["O", 0.3299, 0.8832, 0.8374], ["Al", 0.4055, 0.3536, 0.6542], ["Y", 0.2055, 0.8789, 0.7718], ["O", 0.3546, 0.4552, 0.5407], ["O", 0.0801, 0.608, 0.4873], ["O", 0.7295, 0.5158, 0.6263], ["Y", 0.5935, 0.7492, 0.9181], ["Al", 0.0906, 0.8362, 0.6819], ["O", 0.2871, 0.2984, 0.6765], ["O", 0.3128, 0.264, 0.586], ["O", 0.8803, 0.0376, 0.933], ["O", 0.8079, 0.1395, 0.8022], ["O", 0.7004, 0.6589, 0.5464], ["O", 0.7471, 0.9404, 0.7618], ["O", 0.0479, 0.0202, 0.8758], ["Al", 0.4043, 0.4326, 0.7877], ["O", 0.0449, 0.3503, 0.6558], ["O", 0.1281, 0.6507, 0.9761]]}, "definitions": "The barrier for holes is the channel's valence edge less the insulator's, and that for electrons is the insulator's conduction edge less the channel's. By our own rule, the glass's valence edge passes over one filled level for every 20 anions, which in oxides usually puts it 0.2 to 0.7 eV under the highest, and with nitrogen can put it further. Its conduction edge passes over up to as many empty levels that are spread over fewer than ten atoms.", "run_times": ["r²SCAN and HSE06 on the channel's crystal in our DFT code (8 atoms): 64 s on 16 vCPUs (AMD EPYC).", "melt, quench and vibrations of the glass with PET-MAD, 6 runs (115 atoms): 1,023 to 2,769 s each on 4 vCPUs (AMD EPYC, Intel Xeon).", "r²SCAN relaxation of the glass in our DFT code, 6 runs (115 atoms): 111 to 410 s each on 16 vCPUs (AMD EPYC, Intel Xeon).", "levels of the glass in our DFT code, once with HSE06 and twice with dielectric-dependent PBE0, 6 runs (115 atoms): 162 to 197 s each on 16 vCPUs (AMD EPYC).", "melt and quench of the insulator on the channel with PET-MAD, 10 runs (275 atoms): 1,035 to 1,740 s each on 16 vCPUs (AMD EPYC, Intel Xeon).", "r²SCAN relaxation of the stack in our DFT code, 10 runs (275 atoms): 276 to 1,028 s each on 16 vCPUs (AMD EPYC, Intel Xeon)."]}